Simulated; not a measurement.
{"material": "amorphous Al₃₈Si₃₁B₁₆Mg₁₅ oxynitride with 30% N", "nominal_atomic_percent": {"Al": 16.01, "B": 6.74, "Mg": 6.32, "N": 17.36, "O": 40.51, "Si": 13.06}, "how_its_cells_were_made": "The learned potential PET-MAD-S 1.6 cooled 6 melts of about 100 atoms (starting temperature 4000 to 4300 K) at 110 to 120 K/ps, with its pressure corrected to DFT's, to 45% of their starting temperature, and then to 300 K in a few ps. VASP, in r²SCAN+rVV10 without spin, then relaxed each glass's atoms and volume at 0 K. Springs kept the hot anions from pairing. So fast a quench leaves more disorder than a real glass has, and the composition may really crystallise or unmix.", "cell": "Number 5 of 6. One cell's values scatter about the glass's.", "atoms_in_the_cell": {"Al": 16, "B": 7, "Mg": 6, "N": 17, "O": 41, "Si": 13}, "structure": {"method": "A learned potential's quench, last relaxed in r²SCAN+rVV10 by our DFT code.", "cubic_cell_side_angstrom": 10.675, "positions_angstrom": {"Al": [[2.99, 1.45, 4.11], [8.06, 7.97, 2.92], [0.59, 5.63, 0.59], [3.1, 0.52, 0.96], [0.26, 0.07, 10.55], [9.7, 7.85, 5.6], [8.22, 6.62, 0.23], [5.06, 5.97, 0.6], [2.64, 9.56, 3.38], [5.65, 4.94, 6.06], [1.13, 3.93, 8.34], [8.56, 4.38, 7.09], [9.29, 4.02, 9.69], [3.02, 9.6, 7.93], [7.82, 2.0, 0.57], [6.76, 7.12, 6.5]], "B": [[1.22, 1.1, 8.15], [7.84, 1.39, 3.34], [8.87, 9.24, 9.84], [4.8, 4.6, 3.07], [4.75, 8.89, 0.17], [8.19, 0.33, 9.54], [8.68, 10.41, 1.54]], "Mg": [[0.65, 2.91, 0.81], [7.2, 1.91, 7.52], [2.13, 6.78, 2.76], [9.51, 5.7, 2.85], [5.45, 0.45, 9.82], [4.85, 0.21, 6.53]], "N": [[3.65, 8.09, 3.84], [4.9, 4.31, 10.31], [5.47, 5.69, 7.88], [6.25, 8.27, 7.89], [4.44, 7.48, 10.22], [7.27, 1.36, 9.55], [4.42, 1.48, 5.11], [9.19, 9.26, 2.24], [7.93, 0.84, 2.01], [0.52, 4.48, 2.13], [9.04, 10.47, 0.05], [5.3, 6.88, 5.33], [3.43, 9.4, 0.55], [8.48, 9.91, 8.63], [6.63, 6.23, 10.1], [5.18, 4.24, 4.39], [4.83, 5.97, 2.47]], "O": [[1.98, 10.64, 4.69], [4.41, 1.63, 0.42], [8.92, 7.98, 10.15], [0.26, 0.62, 8.94], [3.85, 9.14, 6.42], [10.61, 6.94, 1.74], [1.81, 4.77, 7.02], [10.27, 3.68, 4.58], [1.05, 4.3, 10.07], [6.79, 2.06, 3.91], [6.8, 0.1, 6.79], [2.23, 8.41, 8.91], [8.12, 8.36, 6.32], [2.1, 6.74, 0.55], [2.51, 7.07, 6.13], [8.63, 2.77, 6.37], [10.64, 9.3, 5.74], [6.65, 3.12, 1.11], [5.92, 9.48, 0.09], [10.59, 6.51, 6.28], [9.41, 2.72, 0.15], [6.39, 8.3, 3.24], [3.22, 0.4, 2.69], [1.92, 2.76, 3.81], [10.01, 4.18, 8.09], [1.53, 5.45, 4.39], [4.32, 3.59, 2.2], [0.1, 1.35, 5.9], [9.51, 5.48, 10.58], [4.2, 0.08, 8.42], [7.95, 6.51, 1.92], [7.56, 5.54, 6.24], [9.09, 7.18, 4.13], [9.02, 1.35, 4.08], [1.72, 2.31, 8.11], [0.68, 9.15, 0.44], [6.06, 3.16, 6.43], [7.6, 4.06, 8.73], [1.23, 8.66, 2.91], [1.74, 0.04, 7.24], [1.44, 1.13, 0.67]], "Si": [[0.85, 10.59, 5.83], [5.19, 7.29, 3.57], [5.63, 7.13, 8.93], [1.39, 5.92, 6.02], [0.97, 4.02, 3.66], [5.57, 2.63, 4.87], [9.66, 2.28, 5.21], [7.4, 9.42, 7.43], [2.72, 8.04, 10.41], [0.01, 8.56, 1.81], [5.06, 3.1, 0.82], [6.13, 4.8, 9.2], [3.81, 7.79, 5.54]]}}, "density": {"method": "The volume that VASP's r²SCAN+rVV10 gave after the learned potential's quench.", "known_error": "It was 4% from the measured density (root mean square) in 45 oxide glasses and dense films.", "g_per_cm3": 2.61}, "thermal_conductivity": {"method": "Calculated by the harmonic theory of Allen and Feldman, in r²SCAN+rVV10 without spin, by our plane-wave PAW DFT code. That relaxed the cell's atoms again at its volume, to 0.003 eV/Å, and found its force constants by perturbation theory, at 500 eV and Γ. They were interpolated to 4×4×4 wavevectors, with the long-ranged forces of the Born charges. A mode's diffusivity sums its couplings to the others by the heat flux, and we gave that sum's delta function a Gaussian's standard deviation of 1.6 meV, which is four spacings of the lower half of the modes. The modes have Bose–Einstein statistics, and the structure is frozen at every temperature. Anharmonicity, the long free paths of sound waves, any electrons' heat and a film's interfaces are left out.", "known_error": "It usually reads low, and it failed its check on films. For about 55 bulk oxide glasses at room temperature, it gave a median 0.8 of the measured value, and 0.65 to 1.1 for eight in ten. About a quarter of those were measured as diffusivities, which we multiplied by our own heat capacities. For 19 oxide and nitride films the median was 0.8 too, but that range was 0.5 to 1.6, and it predicted the changes between one laboratory's films no better than assuming none. In–Zn and In–Ga–Zn oxides read 0.45 to 0.75, and no oxide of Hf or Zr could be checked. Other temperatures are nearly unchecked, and the cold values can be much lower still, as Si₃N₄'s was at 100 K.", "at_300_k_w_per_m_k": 1.09, "along_x_y_and_z_at_300_k_w_per_m_k": [0.944, 1.21, 1.11], "by_temperature_w_per_m_k": {"100 K": 0.481, "150 K": 0.71, "200 K": 0.877, "250 K": 0.998, "300 K": 1.09, "400 K": 1.2, "500 K": 1.27, "600 K": 1.32}}, "dielectric_response": {"method": "Perturbation theory in r²SCAN+rVV10 by our DFT code, on a shifted 2×2×2 mesh, with the ions' part from the harmonic modes at Γ. One soft mode can dominate that part in a cell.", "known_error": "These weren't themselves checked against measurements. In 356 oxide cells both constants were a median 2% above those of a method in VASP, whose static constant erred by about 25% against measured oxides. That one was 1.6 to 1.8 times too high for five of nine films with much La or Zr, and only 0.4 to 0.6 of the four highest measured constants, those of Nb₂O₅, SrTa₂O₆, LaLuO₃ and a bismuth borate.", "electronic_dielectric_constant": 2.82, "static_dielectric_constant": 7.03, "mean_born_charges_e": {"Al": 2.7, "B": 1.96, "Mg": 1.99, "N": -2.08, "O": -1.8, "Si": 3.1}}, "run_times": ["r²SCAN+rVV10 relaxation, perturbation theory with a field and Allen–Feldman sums in our DFT code (100 atoms): 377 s on 16 vCPUs (AMD EPYC)."]}